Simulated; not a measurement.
{"formula": "Sc2MgAg3", "space_group": "P4/mmm", "property": "Bader charges", "method": {"name": "r²SCAN, with Bader's analysis of the density", "program": "our DFT code", "known_error": "In our tests on over 100 crystals, our DFT code's and VASP's mean charges of an element differed by 0.01 e in the median, and by about 0.3 e at most, in perchlorates, where our DFT code's match a calculation with all the electrons."}, "notes": ["A Bader charge is not an oxidation state: in a salt it's usually smaller, and in an alloy it also counts how the atoms share the space.", "Our own script averages the atoms' charges, and gives any maximum of the density on a bond between two like atoms of a non-metal or metalloid to those atoms.", "Electrons between the atoms, as in an electride, count as an atom's unless the density has a maximum there."], "values": {"mean_charges_e": {"Sc": 1.55, "Mg": 1.53, "Ag": -1.54}, "mean_basin_volumes_Å3": {"Sc": 12.0, "Mg": 6.7, "Ag": 28.5}}, "structure": {"cell": {"a": 3.381, "c": 10.161}, "sites": [["Sc", "2g", 0, 0, 0.33], ["Mg", "1a", 0, 0, 0], ["Ag", "1d", 0.5, 0.5, 0.5], ["Ag", "2h", 0.5, 0.5, 0.1622]], "relaxed_in": "r²SCAN", "starting_structure": "a calculated one from the Alexandria database"}, "ground_state": {"method": "r²SCAN", "program": "our DFT code", "energy_above_hull_meV_per_atom": 16, "magnetic_order": "none"}, "run_times": {"this_property": ["Our DFT code, r²SCAN single point with Bader charges (6 atoms, 726 k-points): 15 s on 4 vCPUs (AMD EPYC)."]}}